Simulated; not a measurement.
{"formula": "Ni12Al4C", "space_group": "P4/mmm", "property": "orbital make-up of the electronic states", "method": {"name": "r²SCAN, with Löwdin's projections of the states", "program": "our DFT code", "known_error": "In our tests on 61 crystals, our DFT code and VASP agreed within 0.05 eV on a centre and 1 point on a share nine times in ten, but another choice of orbitals often changes a share by 10 to 60% of itself, and typically moves a centre by 0.1 eV, or by 0.3 for an early metal's d and 0.7 for a metal's p."}, "notes": ["Our DFT code projects the states on free atoms' orbitals, made orthogonal by Löwdin's method, and our own script averages over energy, so counts and shares are approximate.", "A shell's centre is the mean energy of the middle 80% of its filled states, over all its element's atoms, and its marks are the means around their 10% and 90% points. Its count includes its share of the bonds, so a formally empty shell has one too.", "Energies are from the Fermi level, and states are counted down to −12 eV, or −17 for Al 3p and C 2p. A shell may have gaps between its marks, so its centre is a mean and needn't be a level. Weight in a distant band can pull a mark far out, and the centre too.", "Densities of states are of both spins, and are converged to about 5%, except beside narrow peaks and in dips. Those at the Fermi level are averaged over about 0.1 eV, so beside a steep edge they take in its tail.", "The rest of the states lies in shells that aren't named, such as most elements' outer s, or in no orbital, as between the atoms. Most metals' empty p shells aren't projected on, so their neighbours' counts and shares take in part of that weight."], "caution": "The crystal's structure or ground state is in some doubt; see the notes after the results.", "values": {"filled_shells": {"Ni 3d": {"electrons_per_atom": 8.8, "centre_eV": -2.21, "lower_mark_eV": -4.2, "upper_mark_eV": -0.8}, "Al 3p": {"electrons_per_atom": 2.4, "centre_eV": -4.36, "lower_mark_eV": -7.6, "upper_mark_eV": -1.8}, "C 2p": {"electrons_per_atom": 3.5, "centre_eV": -6.64, "lower_mark_eV": -8.5, "upper_mark_eV": -3.1}}, "states_at_the_fermi_level_per_eV_per_atom": 0.6, "mean_states_per_eV_per_atom_in_ranges_from_the_fermi_level": {"−1.5 to 0 eV": 1.47, "−0.3 to 0 eV": 0.5, "0 to 0.3 eV": 0.58, "0 to 1.5 eV": 0.4}, "shares_at_the_fermi_level_percent": {"Ni 3d": 82, "Al 3p": 6, "C 2p": 4, "the rest": 7}, "states_at_the_fermi_level_per_eV_per_atom_of_its_element": {"Ni 3d": 0.7, "Al 3p": 0.16, "C 2p": 0.45}}, "structure": {"cell": {"a": 3.633, "c": 13.955}, "sites": [["Ni", "2e", 0, 0.5, 0.5], ["Ni", "2f", 0, 0.5, 0], ["Ni", "2g", 0, 0, 0.1326], ["Ni", "2g", 0, 0, 0.3777], ["Ni", "4i", 0, 0.5, 0.2573], ["Al", "2h", 0.5, 0.5, 0.1397], ["Al", "2h", 0.5, 0.5, 0.3799], ["C", "1a", 0, 0, 0]], "relaxed_in": "r²SCAN", "starting_structure": "a calculated one from the Materials Project"}, "ground_state": {"method": "r²SCAN", "program": "our DFT code", "energy_above_hull_meV_per_atom": 46, "magnetic_order": "ferromagnetic", "kind_of_order_is_decided_in_this_method": false}, "notes_on_the_results": {"notes": ["Within 1.5 eV of the Fermi level the density of states, per eV and atom and averaged over about 0.1 eV, is highest (2.49) at −1.40 eV. Within 1.5 eV of the Fermi level it is lowest (0.29) at +0.85 eV.", "The remaining notes are on the crystal's structure and ground state.", "The magnetic order is undecided, since the lowest states are too close to rank with confidence. DFT often gives a metal weak moments that the real one lacks, so this one's may not be real."]}, "run_times": {"this_property": ["Our DFT code, r²SCAN single point with density of states (17 atoms, 300 k-points, 1,620-point k-mesh for the density of states, spin-polarised): 48 s on 16 vCPUs (AMD EPYC)."]}}